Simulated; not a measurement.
{"formula": "FeNiIrZn", "space_group": "I-4m2", "property": "Bader charges", "method": {"name": "r²SCAN, with Bader's analysis of the density", "program": "our DFT code", "known_error": "In our tests on over 100 crystals, our DFT code's and VASP's mean charges of an element differed by 0.01 e in the median, and by about 0.3 e at most, in perchlorates, where our DFT code's match a calculation with all the electrons."}, "notes": ["A Bader charge is not an oxidation state: in a salt it's usually smaller, and in an alloy it also counts how the atoms share the space.", "Our own script averages the atoms' charges, and gives any maximum of the density on a bond between two like atoms of a non-metal or metalloid to those atoms.", "Electrons between the atoms, as in an electride, count as an atom's unless the density has a maximum there.", "The values leave out spin–orbit coupling.", "The remaining notes are on the crystal's structure and ground state.", "r²SCAN puts the magnetic metals Cr, Fe and Co too low in energy beside many of their compounds, so one that has been made can seem unstable, most of all where that element is among its competing phases.", "r²SCAN can give a metal moments that are too large, or that the real one lacks, and can choose the wrong order."], "structure": {"cell": {"a": 3.976, "c": 6.396}, "sites": [["Fe", "2a", 0, 0, 0], ["Ni", "2c", 0, 0.5, 0.25], ["Ir", "2d", 0, 0.5, 0.75], ["Zn", "2b", 0, 0, 0.5]], "relaxed_in": "r²SCAN", "starting_structure": "a calculated one from the Alexandria database"}, "values": {"mean_charges_e": {"Fe": 0.68, "Ni": -0.03, "Ir": -1.05, "Zn": 0.41}, "mean_basin_volumes_Å3": {"Fe": 10.1, "Ni": 11.5, "Ir": 18.7, "Zn": 10.3}}, "ground_state": {"method": "r²SCAN", "program": "our DFT code", "energy_above_hull_meV_per_atom": 10, "magnetic_order": "ferromagnetic"}, "run_times": {"this_property": ["Our DFT code, r²SCAN single point with Bader charges (4 atoms, 17×17×17 k-mesh, spin-polarised): 3.9 min on 4 vCPUs (Intel Xeon)."]}}